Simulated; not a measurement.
{"series": "Selective deposition: a molecule's loss from a layer of SiMe₃(NMe₂) [(dimethylamino)trimethylsilane] on Cu₂O(100) with 5.6 bridging OH per nm² (a model of copper's native oxide), by each co-reactant", "what_changes": "the co-reactant", "about": "These values are gathered from the members' own records, and the series may have further members that aren't given here. A pair of members is compared in the methods that have both. The methods disagree on it if two put it in opposite orders, each by more than any stated margin, and it's otherwise too close to tell if one is within that margin. Signs are counted likewise. A percentage is null where the mean size is within the margin. Agreement between methods doesn't show that they're right.", "quantities": [{"quantity": "the energy of the fastest reaction's top, from the reactants, in eV", "methods_and_checks": ["Each member is the first loss from one small, full layer, of a molecule from its better-held half (or of the nearest pairs, for a disulfide). A molecule's going back as it came is left out of the losses by heat. Which sorts were searched depends on what lies near those molecules, such as a proton of the face's, so a difference between members may be their packings' doing. A lower path, or another reaction altogether, may exist. Plane-wave PAW DFT on slabs in the DFT code. Learned potentials proposed the structures, r²SCAN+rVV10 converged them, and any other method is a single point on those. Energies have no zero-point terms. The fastest of the searched reactions is taken for each member, by transition-state theory at 250 °C and 10 Pa, so its sort can change along the series. No rate can exceed the gas's collisions with a site. A star marks what is bound to the surface, and an amorphous face is one small patch, whose sites may not be typical. A product can fall back until its by-product leaves, or until a further step uses it up, which is assumed to take a second. An H atom that splits off an arriving molecule on a metal is assumed not to return. This method's transition states missed our check against measurements: r²SCAN+rVV10 put 18 of 19, mostly of small molecules on silicon and metals, lower against the gas than experiments do, and was off by 0.38 eV on average (76% of their mean size, or 3.7 decades in a rate at 250 °C), and rev-vdW-DF2 by 0.30 eV (59%). A second check judged r²SCAN+rVV10's mean errors by pass marks that we fixed beforehand. Its measurements are mostly of small molecules, and its desorptions mostly of weakly bound ones, near 200 K. The 55 free-energy barriers to desorption from metals were 22% off, mostly too high, which passes, but is no better than guessing one value for all (rev-vdW-DF2 was 30% off, mostly too low, and misses). Without Au and Ag r²SCAN+rVV10's error is 32%, which would miss. The 31 on bare oxides and graphite were 18% off, which passes (rev-vdW-DF2 was 29% off, and misses). The 20 prefactors of desorption were 1.5 decades off, mostly too high, which only just passes, but is no better than guessing one value for all. The 16 free-energy barriers to a first reaction on metals were 26% off, mostly too low, which misses (rev-vdW-DF2 was 26% off, mostly too low, and misses). The 14 free-energy barriers to a layer's decomposition on metals were 51% off, mostly too high, which misses, and is no better than guessing one value for all (rev-vdW-DF2 was 50% off, and misses). The worst was four times too high, in a perfect layer that left its fragments no free site, and 3 more layers gave no value. The 10 chances that a precursor reacts at a collision were 4.2 decades off, too high in 8, which misses, and is no better than guessing one value for all (rev-vdW-DF2 was 4.0 decades off, too high in 8, and misses). About half of those references are our estimates from the dose that saturates a face, whereas the calculation is for its best site. The 12 chances that H₂ or CH₄ reacts at a collision with a metal were 1.6 decades off, too high in 12, which passes (rev-vdW-DF2 was 1.0 decades off, too high in 10, and passes). The 43 full layers' densities were 27% off, which misses. On metals the outcome was right for 42 of 43 molecules that react on heating, and 18 of 27 that leave whole, which misses. Another 5 of its slowest cases hadn't ended. No rate was checked for a precursor of Mo, Ru or Hf, on a native oxide, or for any precursor on a layer. These are calculated steps on ideal slabs, and no forecast of whether or where a film grows, even where the methods agree. A rule that we built on such steps called 22 of 50 published cases of selective deposition rightly (44%), where always saying “no selectivity” gets 25."], "members": [{"member": "H₂ [hydrogen]", "note": "C₃H₉OSi* + H₂ → C₃H₁₀OSi + H*. A stretch of its way has no located saddle, and a higher one may lie there.", "r²SCAN+rVV10": 0.89, "rev-vdW-DF2": 0.87, "optB88-vdW": 0.91, "HSE06-D3(BJ)": 0.9}, {"member": "H₂O [water]", "note": "C₃H₉OSi* + H₂O → C₃H₁₀OSi + OH*. Its top is the highest structure on the lowest way through all that DFT's search calculated, and may be no true saddle. Its top has no imaginary vibration among the atoms that were moved, so it's very flat, or needs more of the face to move. Where a top has no imaginary vibration, its softest one is taken as the reaction's.", "r²SCAN+rVV10": 0.45, "rev-vdW-DF2": 0.5, "optB88-vdW": 0.48, "HSE06-D3(BJ)": 0.81}], "agreement": {"margin": 0.03, "all methods": {"on_each_member's_sign": {"agree": 2, "disagree": 0}, "on_each_pair's_order": {"agree": 1, "disagree": 0}}, "rev-vdW-DF2 against r²SCAN+rVV10": {"on_each_member's_sign": {"agree": 2, "disagree": 0}, "on_each_pair's_order": {"agree": 1, "disagree": 0}, "mean_difference": 0.015, "mean_absolute_difference_as_percent_of_the_mean_size": 5.2, "mean_absolute_difference_in_changes_between_members_as_percent_of_their_mean_size": 15.9}, "optB88-vdW against r²SCAN+rVV10": {"on_each_member's_sign": {"agree": 2, "disagree": 0}, "on_each_pair's_order": {"agree": 1, "disagree": 0}, "mean_difference": 0.025, "mean_absolute_difference_as_percent_of_the_mean_size": 3.7, "mean_absolute_difference_in_changes_between_members_as_percent_of_their_mean_size": 2.3}, "HSE06-D3(BJ) against r²SCAN+rVV10": {"on_each_member's_sign": {"agree": 2, "disagree": 0}, "on_each_pair's_order": {"agree": 1, "disagree": 0}, "mean_difference": 0.185, "mean_absolute_difference_as_percent_of_the_mean_size": 27.6, "mean_absolute_difference_in_changes_between_members_as_percent_of_their_mean_size": 79.5}}}, {"quantity": "the fastest reaction's effective free-energy barrier G at 250 °C and 10 Pa, in eV, such that its rate for a site is (kT/h) exp(−G/kT)", "methods_and_checks": ["Each member is the first loss from one small, full layer, of a molecule from its better-held half (or of the nearest pairs, for a disulfide). A molecule's going back as it came is left out of the losses by heat. Which sorts were searched depends on what lies near those molecules, such as a proton of the face's, so a difference between members may be their packings' doing. A lower path, or another reaction altogether, may exist. Plane-wave PAW DFT on slabs in the DFT code. Learned potentials proposed the structures, r²SCAN+rVV10 converged them, and any other method is a single point on those. Energies have no zero-point terms. The fastest of the searched reactions is taken for each member, by transition-state theory at 250 °C and 10 Pa, so its sort can change along the series. No rate can exceed the gas's collisions with a site. A star marks what is bound to the surface, and an amorphous face is one small patch, whose sites may not be typical. A product can fall back until its by-product leaves, or until a further step uses it up, which is assumed to take a second. An H atom that splits off an arriving molecule on a metal is assumed not to return. This method's transition states missed our check against measurements: r²SCAN+rVV10 put 18 of 19, mostly of small molecules on silicon and metals, lower against the gas than experiments do, and was off by 0.38 eV on average (76% of their mean size, or 3.7 decades in a rate at 250 °C), and rev-vdW-DF2 by 0.30 eV (59%). A second check judged r²SCAN+rVV10's mean errors by pass marks that we fixed beforehand. Its measurements are mostly of small molecules, and its desorptions mostly of weakly bound ones, near 200 K. The 55 free-energy barriers to desorption from metals were 22% off, mostly too high, which passes, but is no better than guessing one value for all (rev-vdW-DF2 was 30% off, mostly too low, and misses). Without Au and Ag r²SCAN+rVV10's error is 32%, which would miss. The 31 on bare oxides and graphite were 18% off, which passes (rev-vdW-DF2 was 29% off, and misses). The 20 prefactors of desorption were 1.5 decades off, mostly too high, which only just passes, but is no better than guessing one value for all. The 16 free-energy barriers to a first reaction on metals were 26% off, mostly too low, which misses (rev-vdW-DF2 was 26% off, mostly too low, and misses). The 14 free-energy barriers to a layer's decomposition on metals were 51% off, mostly too high, which misses, and is no better than guessing one value for all (rev-vdW-DF2 was 50% off, and misses). The worst was four times too high, in a perfect layer that left its fragments no free site, and 3 more layers gave no value. The 10 chances that a precursor reacts at a collision were 4.2 decades off, too high in 8, which misses, and is no better than guessing one value for all (rev-vdW-DF2 was 4.0 decades off, too high in 8, and misses). About half of those references are our estimates from the dose that saturates a face, whereas the calculation is for its best site. The 12 chances that H₂ or CH₄ reacts at a collision with a metal were 1.6 decades off, too high in 12, which passes (rev-vdW-DF2 was 1.0 decades off, too high in 10, and passes). The 43 full layers' densities were 27% off, which misses. On metals the outcome was right for 42 of 43 molecules that react on heating, and 18 of 27 that leave whole, which misses. Another 5 of its slowest cases hadn't ended. No rate was checked for a precursor of Mo, Ru or Hf, on a native oxide, or for any precursor on a layer. These are calculated steps on ideal slabs, and no forecast of whether or where a film grows, even where the methods agree. A rule that we built on such steps called 22 of 50 published cases of selective deposition rightly (44%), where always saying “no selectivity” gets 25."], "members": [{"member": "H₂ [hydrogen]", "note": "C₃H₉OSi* + H₂ → C₃H₁₀OSi + H*. A stretch of its way has no located saddle, and a higher one may lie there. In r²SCAN+rVV10 that rate is 10^-5.9 s⁻¹.", "r²SCAN+rVV10": 1.97, "rev-vdW-DF2": 1.95, "optB88-vdW": 1.98, "HSE06-D3(BJ)": 1.98}, {"member": "H₂O [water]", "note": "C₃H₉OSi* + H₂O → C₃H₁₀OSi + OH*. Its top is the highest structure on the lowest way through all that DFT's search calculated, and may be no true saddle. Its top has no imaginary vibration among the atoms that were moved, so it's very flat, or needs more of the face to move. Where a top has no imaginary vibration, its softest one is taken as the reaction's. In r²SCAN+rVV10 that rate is 10^-3.5 s⁻¹.", "r²SCAN+rVV10": 1.71, "rev-vdW-DF2": 1.76, "optB88-vdW": 1.75, "HSE06-D3(BJ)": 2.08}], "agreement": {"margin": 0.05, "all methods": {"on_each_member's_sign": {"agree": 2, "disagree": 0}, "on_each_pair's_order": {"agree": 0, "disagree": 1}}, "rev-vdW-DF2 against r²SCAN+rVV10": {"on_each_member's_sign": {"agree": 2, "disagree": 0}, "on_each_pair's_order": {"agree": 1, "disagree": 0}, "mean_difference": 0.015, "mean_absolute_difference_as_percent_of_the_mean_size": 1.9, "mean_absolute_difference_in_changes_between_members_as_percent_of_their_mean_size": 26.9}, "optB88-vdW against r²SCAN+rVV10": {"on_each_member's_sign": {"agree": 2, "disagree": 0}, "on_each_pair's_order": {"agree": 1, "disagree": 0}, "mean_difference": 0.025, "mean_absolute_difference_as_percent_of_the_mean_size": 1.4, "mean_absolute_difference_in_changes_between_members_as_percent_of_their_mean_size": 11.5}, "HSE06-D3(BJ) against r²SCAN+rVV10": {"on_each_member's_sign": {"agree": 2, "disagree": 0}, "on_each_pair's_order": {"agree": 0, "disagree": 1}, "mean_difference": 0.19, "mean_absolute_difference_as_percent_of_the_mean_size": 10.3, "mean_absolute_difference_in_changes_between_members_as_percent_of_their_mean_size": 138.5}}}]}